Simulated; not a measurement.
{"title": "A matched pair for the selective deposition of HfO₂: HfI₄, with SiMe₂(NMe₂)₂ as the inhibitor, on Cu(111) and on HfO₂", "precursor": "HfI₄ [hafnium tetraiodide]", "inhibitor": "SiMe₂(NMe₂)₂ [bis(dimethylamino)dimethylsilane]", "co-reactant": "H₂O [water]", "series": ["Selective deposition: each precursor, after SiMe₂(NMe₂)₂ [bis(dimethylamino)dimethylsilane], on two surfaces. The first is bare Cu(111), and the second is amorphous HfO₂ with 6.7 OH per nm²", "Selective deposition: HfI₄ [hafnium tetraiodide], after each inhibitor, on two surfaces. The first is bare Cu(111), and the second is amorphous HfO₂ with 6.7 OH per nm²"], "method": "Plane-wave PAW DFT, on periodic slabs. Learned potentials quenched any glass and proposed the poses and paths, and r²SCAN+rVV10 refined the lowest, so it gives the structures, bond lengths and charges. The other functionals' energies are single points on those structures, with hybrids only where the slab has a gap. A lower pose or path may exist, and only a few sorts of first reaction were searched. On a layer those were up to three sorts at what is left of the surface, and one attack on the inhibitor.", "known_errors": "Such calculations failed our test of whether they predict a measured selectivity. A kinetic rule, which we fixed beforehand, turned their energies into a call of growth on one surface, on the other, or with no selectivity. It was right for 22 of 50 published cases (44%), where always saying “no selectivity” is right for 25. Of the 25 selective cases it got 6 and had 3 backwards, and it called 9 of the other 25 selective. Where all the functionals agreed it was right for 19 of 38. On 24 further cases it got 11, as does that same guess. This tests the slabs, the energies and that rule together, and says nothing of any one energy's accuracy. The simpler comparisons of rates that are given here weren't tested themselves, and neither they nor the methods' agreement should be read as a forecast of whether or where a film grows. Each surface is one small, ideal patch, which is taken to stay as it is. A rate is that of the most reactive site that was found, however scarce, so a face with few such sites can seem as reactive as one with many. Steps, grain boundaries, dirt, later reactions, the precursor's decomposition in the gas and the growth of nuclei are left out, so a ratio of first steps' rates isn't a film's selectivity. This method's transition states missed our check against measurements: r²SCAN+rVV10 put 18 of 19, mostly of small molecules on silicon and metals, lower against the gas than experiments do, and was off by 0.38 eV on average (76% of their mean size, or 3.7 decades in a rate at 250 °C), and rev-vdW-DF2 by 0.30 eV (59%). A second check judged r²SCAN+rVV10's mean errors by pass marks that we fixed beforehand. Its measurements are mostly of small molecules, and its desorptions mostly of weakly bound ones, near 200 K. The 55 free-energy barriers to desorption from metals were 22% off, mostly too high, which passes, but is no better than guessing one value for all (rev-vdW-DF2 was 30% off, mostly too low, and misses). Without Au and Ag r²SCAN+rVV10's error is 32%, which would miss. The 31 on bare oxides and graphite were 18% off, which passes (rev-vdW-DF2 was 29% off, and misses). The 20 prefactors of desorption were 1.5 decades off, mostly too high, which only just passes, but is no better than guessing one value for all. The 16 free-energy barriers to a first reaction on metals were 26% off, mostly too low, which misses (rev-vdW-DF2 was 26% off, mostly too low, and misses). The 14 free-energy barriers to a layer's decomposition on metals were 51% off, mostly too high, which misses, and is no better than guessing one value for all (rev-vdW-DF2 was 50% off, and misses). The worst was four times too high, in a perfect layer that left its fragments no free site, and 3 more layers gave no value. The 10 chances that a precursor reacts at a collision were 4.2 decades off, too high in 8, which misses, and is no better than guessing one value for all (rev-vdW-DF2 was 4.0 decades off, too high in 8, and misses). About half of those references are our estimates from the dose that saturates a face, whereas the calculation is for its best site. The 12 chances that H₂ or CH₄ reacts at a collision with a metal were 1.6 decades off, too high in 12, which passes (rev-vdW-DF2 was 1.0 decades off, too high in 10, and passes). The 43 full layers' densities were 27% off, which misses. On metals the outcome was right for 42 of 43 molecules that react on heating, and 18 of 27 that leave whole, which misses. Another 5 of its slowest cases hadn't ended. No rate was checked for a precursor of Mo, Ru or Hf, on a native oxide, or for any precursor on a layer.", "definitions": "Energies are electronic ones, in eV, with no zero-point term. A binding energy, a top and a reaction energy count from the surface and the molecule apart, and are negative where they lie lower. A reaction's top is its highest saddle, or what stands in for one, and its products may lie higher still. Its barrier is that top above the whole molecule's bound state, as it's given. No barrier was searched between that state and the gas or a path's start, so the desorption barrier is taken as the binding's size. A reaction's values are those of the site where its path was followed, and its product may lie lower at another. A table of the fastest reaction's rates takes each method's own fastest at each temperature. But on a layer each reaction's way in from the gas was followed too, and gives the top where it's the harder step. A layer's loss counts from the intact layer, with any co-reactant apart. It's that of one of the better-held molecules, so a weaker one may go sooner, and the last ones later. A method that has no value for it is given r²SCAN+rVV10's in the fates. Those and the uptakes are a freshly dosed layer's, before any co-reactant. A star marks what is bound to the surface, and ·H a molecule or ligand that has taken up a hydrogen.", "rates": {"about": "Rates are by transition-state theory, from each named method's energies on r²SCAN+rVV10's structures, with a value for each temperature. The spread is the range of the methods' logarithms. rev-vdW-DF2 and optB88-vdW are close kin, so their agreement shows little. Gases are ideal, with their translation, rigid rotation, symmetry number and spin. Calculated vibrations are r²SCAN+rVV10's harmonic ones, of the whole molecule and of the surface's light atoms that it engages. A small imaginary one counts as real, and any under 50 cm⁻¹ is raised to that. Estimated vibrations come from a rule of ours, which turns a gas's rigid motions into soft vibrations and is fitted to calculated ones, so their prefactors are only typical ones. On 919 calculated states, most of them outside that fit, it misses the free energy's thermal part by 12% on average (about 13-fold in a rate at 280 °C), and by far more with bulky ligands, so it's shifted to match a like calculated state where there is one. Every site is taken to cover 0.2 nm², to match the calculated one, to ignore its neighbours and to trap each molecule that strikes it while it's empty. Desorption follows from that by detailed balance. “At once” marks a constant over kT/h, about 10¹³ s⁻¹, where this theory fails and no spread is given. A reaction's rate is how fast an unreacted site is converted for good, if that were its only reaction. A product can fall back until its by-product leaves, or until a further step uses it up, which is assumed to take a second. Only the time that a site spends unreacted is counted, so a rate can exceed that step's. A layer's group that leaves as a molecule counts as lost only once it's in the gas. An H atom that splits off an arriving molecule on a metal is assumed not to return. The rate includes the wait for a molecule, so it can't exceed the collisions, and methods that all reach that limit may still differ on the barrier. Tunnelling, other conformers and a weakly bound molecule's free gliding are left out, so the spread isn't the whole error. These are single steps on an ideal face, and not rates of growth.", "celsius": [150, 250, 350], "pressures_Pa": {"precursor": 10, "inhibitor": 100, "co-reactant": 100}}, "surfaces": {"Cu(111)": {"is": "bare Cu(111)", "work_function_eV": {"r²SCAN+rVV10": 4.93}}, "HfO₂": {"is": "amorphous HfO₂ with 6.7 OH per nm²", "note": "This is one patch of 1.2 nm² of one glass, whose sites differ from each other and from other patches'.", "slab's_band_edges_from_the_vacuum_eV": {"r²SCAN+rVV10": {"highest_filled": -5.69, "lowest_empty": -1.4}, "HSE06-D3(BJ)": {"highest_filled": -6.39, "lowest_empty": -1.07}}}}, "precursor_on_the_clean_surfaces": {"Cu(111)": {"cell": "0.88 nm², 64 atoms before the gas, 4×4 k-points and 510 eV", "whole_molecule": {"held_by": "7 bonds between its Hf and the face's Cu and 8 bonds between its I and the face's Cu", "shortest_distances_Å": {"its Hf to the face's Cu": 2.39, "its I to the face's Cu": 2.74}, "its_most_stretched_bond": "Hf–I, by 10%", "bader_charge_of_the_bound_molecule_e": -0.05, "binding_energy_eV": {"r²SCAN+rVV10": -2.83, "rev-vdW-DF2": -2.14, "optB88-vdW": -2.1, "spread": "0.73 eV (26%)"}, "vibrations": "calculated", "desorption": {"log10_prefactor_per_second_at_250_C": 17.4, "log10_rate_constant_per_second": {"r²SCAN+rVV10": [-15.0, -8.8, -4.6], "rev-vdW-DF2": [-6.8, -2.1, 1.0], "optB88-vdW": [-6.3, -1.8, 1.3], "spread": [8.7, 7.0, 5.9]}}}, "fastest_reaction_by_r²SCAN+rVV10_at_250_C": {"equation": "HfI₄ → HfI₃* + I*", "doubts": ["Some of these results are doubtful; see the notes after them."], "sort": "scission of its Hf–I bond", "lengths_at_its_top_Å": {"Hf–I, parting": 3.89}, "bader_charge_of_the_gas's_atoms_at_its_end_e": 0.03, "reaction_energy_eV": {"r²SCAN+rVV10": -2.74, "rev-vdW-DF2": -2.12, "optB88-vdW": -2.14, "spread": "0.62 eV (23%)"}, "vibrations": "calculated", "log10_prefactor_per_second_at_250_C": 12.3, "notes_on_the_results": {"doubts": ["By r²SCAN+rVV10 at 250 °C its product mostly falls back, so its rate rests on the assumed further step, and would be higher if that is quicker, as when its parts move apart on the metal or one of them desorbs."]}}}, "HfO₂": {"cell": "1.19 nm², 105 atoms before the gas, 1×1 k-points and 540 eV", "whole_molecule": {"held_by": "2 bonds between its Hf and the face's O, 1 bond between its I and the face's Hf and 1 hydrogen bond between its I and the face's H", "shortest_distances_Å": {"its Hf to the face's O": 2.12, "its I to the face's Hf": 3.34, "its I to the face's H": 2.65}, "its_most_stretched_bond": "Hf–I, by 9%", "bader_charge_of_the_bound_molecule_e": -0.06, "binding_energy_eV": {"r²SCAN+rVV10": -2.93, "rev-vdW-DF2": -2.4, "optB88-vdW": -2.66, "HSE06-D3(BJ)": -3.43, "ωB97M-V": -3.24, "spread": "1.03 eV (35%)"}, "vibrations": "calculated", "desorption": {"log10_prefactor_per_second_at_250_C": 18.2, "log10_rate_constant_per_second": {"r²SCAN+rVV10": [-15.3, -8.9, -4.6], "rev-vdW-DF2": [-9.0, -3.8, -0.3], "optB88-vdW": [-12.1, -6.3, -2.4], "HSE06-D3(BJ)": [-21.3, -13.7, -8.6], "ωB97M-V": [-19.0, -11.9, -7.1], "spread": [12.3, 9.9, 8.3]}}}, "fastest_reaction_by_r²SCAN+rVV10_at_250_C": {"equation": "O–H* + HfI₄ → O–HfI₃* + HI", "sort": "exchange of its I with the face's O–H", "lengths_at_its_top_Å": {"O–H, parting": 1.58, "H–I, forming": 1.71, "Hf–O, forming": 1.9}, "reaction_energy_with_the_by_product_in_the_gas_eV": {"r²SCAN+rVV10": -1.89, "rev-vdW-DF2": -1.6, "optB88-vdW": -1.78, "HSE06-D3(BJ)": -2.25, "ωB97M-V": -2.11, "spread": "0.65 eV (34%)"}, "desorption_barrier_of_the_by_product_eV": {"r²SCAN+rVV10": 0.52, "rev-vdW-DF2": 0.42, "optB88-vdW": 0.55, "HSE06-D3(BJ)": 0.69, "ωB97M-V": 0.59, "spread": "0.27 eV (52%)"}, "vibrations": "calculated and estimated", "log10_prefactor_per_second_at_250_C": 12.4}, "other_reactions": [{"equation": "HfI₄ → HfI₃* + I*", "r²SCAN+rVV10": {"reaction_energy_eV": -2.54}, "notes_on_the_results": {"doubts": ["At 250 °C its product mostly falls back."]}}]}}, "inhibitor_on_the_clean_surfaces": {"Cu(111)": {"cell": "0.88 nm², 64 atoms before the gas, 4×4 k-points and 510 eV", "whole_molecule": {"held_by": "no bond or hydrogen bond, going by distances", "shortest_distances_Å": {"its N to the face's Cu": 2.35}, "its_most_stretched_bond": "Si–N, by 3%", "bader_charge_of_the_bound_molecule_e": 0.01, "binding_energy_eV": {"r²SCAN+rVV10": -1.16, "rev-vdW-DF2": -0.77, "optB88-vdW": -0.94, "spread": "0.39 eV (34%)"}, "vibrations": "calculated", "desorption": {"log10_prefactor_per_second_at_250_C": 19.7, "log10_rate_constant_per_second": {"r²SCAN+rVV10": [6.9, 9.4, 11.0], "rev-vdW-DF2": [11.5, "at once", "at once"], "optB88-vdW": [9.5, 11.5, 12.8], "spread": [4.6, null, null]}}}, "fastest_reaction_by_r²SCAN+rVV10_at_250_C": {"equation": "SiMe₂(NMe₂)₂ → C₆H₁₇N₂Si* + H*, by C–H scission", "doubts": ["Some of these results are doubtful; see the notes after them."], "sort": "scission of one of its C–H bonds", "lengths_at_its_top_Å": {"C–H, parting": 1.96}, "bader_charge_of_the_gas's_atoms_at_its_end_e": -0.38, "reaction_energy_eV": {"r²SCAN+rVV10": -0.47, "rev-vdW-DF2": -0.07, "optB88-vdW": -0.18, "spread": "0.40 eV (85%)"}, "vibrations": "calculated", "log10_prefactor_per_second_at_250_C": 14.9, "notes_on_the_results": {"doubts": ["By r²SCAN+rVV10 at 250 °C its H could return within a second, so its rate holds only if that H is carried off.", "Its reaction energy is that of a lower form of the product, to which no way was calculated."]}}, "other_reactions": [{"equation": "SiMe₂(NMe₂)₂ → SiMe₂(NMe₂)* + NMe₂*", "doubts": ["Some of these results are doubtful; see the notes after them."], "r²SCAN+rVV10": {"reaction_energy_eV": -0.65}, "notes_on_the_results": {"doubts": ["At 250 °C its product mostly falls back.", "Another proposed path, which might be lower, came to nothing in DFT.", "On its path the molecule comes near its periodic image, so the values include that contact.", "Its reaction energy is that of a lower form of the product, to which no way was calculated."]}}]}, "HfO₂": {"cell": "1.19 nm², 105 atoms before the gas, 1×1 k-points and 540 eV", "whole_molecule": {"held_by": "1 bond between its N and the face's Hf", "shortest_distances_Å": {"its N to the face's Hf": 2.64}, "its_most_stretched_bond": "Si–N, by 5%", "bader_charge_of_the_bound_molecule_e": 0.03, "binding_energy_eV": {"r²SCAN+rVV10": -1.23, "rev-vdW-DF2": -0.95, "optB88-vdW": -1.27, "HSE06-D3(BJ)": -1.35, "ωB97M-V": -1.39, "spread": "0.44 eV (36%)"}, "vibrations": "calculated", "desorption": {"log10_prefactor_per_second_at_250_C": 19.9, "log10_rate_constant_per_second": {"r²SCAN+rVV10": [6.8, 9.3, 11.0], "rev-vdW-DF2": [10.1, 12.0, "at once"], "optB88-vdW": [6.4, 9.0, 10.7], "HSE06-D3(BJ)": [5.3, 8.1, 10.0], "ωB97M-V": [5.0, 7.8, 9.7], "spread": [5.1, 4.2, null]}}}, "fastest_reaction_by_r²SCAN+rVV10_at_250_C": {"equation": "O–H* + SiMe₂(NMe₂)₂ → O–SiMe₂(NMe₂)* + HNMe₂", "sort": "exchange of its NMe₂ with the face's O–H", "lengths_at_its_top_Å": {"O–H, parting": 1.02, "H–N, forming": 1.61, "Si–O, forming": 2.42}, "reaction_energy_with_the_by_product_in_the_gas_eV": {"r²SCAN+rVV10": -1.39, "rev-vdW-DF2": -1.27, "optB88-vdW": -1.4, "HSE06-D3(BJ)": -1.47, "ωB97M-V": -1.35, "spread": "0.20 eV (14%)"}, "desorption_barrier_of_the_by_product_eV": {"r²SCAN+rVV10": 0.76, "rev-vdW-DF2": 0.74, "optB88-vdW": 0.87, "HSE06-D3(BJ)": 0.85, "ωB97M-V": 0.75, "spread": "0.13 eV (17%)"}, "vibrations": "calculated", "log10_prefactor_per_second_at_250_C": 11.0}, "other_reactions": [{"equation": "SiMe₂(NMe₂)₂ → SiMe₂(NMe₂)* + NMe₂*", "doubts": ["Some of these results are doubtful; see the notes after them."], "r²SCAN+rVV10": {"reaction_energy_eV": -0.83}, "notes_on_the_results": {"doubts": ["At 250 °C its product mostly falls back.", "Its reaction energy is that of a lower form of the product, to which no way was calculated."]}}]}}, "inhibitor_layers": {"Cu(111)": {"form": "a layer of SiC₆H₁₇N₂ from SiMe₂(NMe₂)₂, held by C–Cu bonds (SiMe₂(NMe₂)₂ → SiC₆H₁₇N₂* + ½ H₂)", "molecules_in_the_cell": 3, "molecules_per_nm2": 2.0, "height_Å": 6.1, "bonds_to_the_face": {"C–Cu": {"for_each_molecule": 1.7, "mean_Å": 2.16}, "N–Cu": {"for_each_molecule": 0.7, "mean_Å": 2.19}}, "share_of_the_face_hidden_from_above": 0.95, "widest_opening_from_above_Å": 1.1, "widest_opening_with_one_missing_Å": 5.5, "energy_of_adding_the_first_eV": {"r²SCAN+rVV10": -0.42, "rev-vdW-DF2": 0.03, "optB88-vdW": -0.05, "spread": "0.45 eV (107%)"}, "notes_on_the_results": {"doubts": ["By r²SCAN+rVV10 this form wouldn't be taken up in 100 s at 100 Pa and then stay for a second, between 100 and 300 °C, so the layer may not form.", "At 200 °C, with the inhibitor at 100 Pa and what it gives off at 0.1 Pa, this layer's free energy is about 1.4 eV a cell above that of the clean face, by r²SCAN+rVV10 and a lone molecule's thermal terms. So it would fill only with more of the inhibitor, or less of that gas."]}}, "HfO₂": {"form": "a layer of SiC₄H₁₂N from SiMe₂(NMe₂)₂, held by Si–O bonds, in place of some of the face's H (SiMe₂(NMe₂)₂ + H* → SiC₄H₁₂N* + C₂H₇N)", "molecules_in_the_cell": 2, "molecules_per_nm2": 1.7, "height_Å": 3.8, "bonds_to_the_face": {"Si–O": {"for_each_molecule": 1.0, "mean_Å": 1.63}}, "hydrogen_bonds": {"the face's O–H to its N": {"for_each_molecule": 1.0, "mean_Å": 1.73}}, "share_of_the_face_hidden_from_above": 0.65, "widest_opening_from_above_Å": 3.9, "widest_opening_with_one_missing_Å": 8.4, "face's_protons_left_in_the_cell": {"O–H": 6}, "energy_of_adding_the_first_eV": {"r²SCAN+rVV10": -1.39, "rev-vdW-DF2": -1.26, "optB88-vdW": -1.4, "HSE06-D3(BJ)": -1.47, "ωB97M-V": -1.35, "spread": "0.21 eV (15%)"}, "loss_by_heat": {"equation": "C₄H₁₂NOSi* + H* → C₄H₁₃NOSi", "note": "In r²SCAN+rVV10 its top is crossed far faster than this, and the rate is set by the escape of what leaves.", "reaction_energy_with_the_by_product_adsorbed_eV": {"r²SCAN+rVV10": 0.96, "rev-vdW-DF2": 1.02, "optB88-vdW": 0.99, "HSE06-D3(BJ)": 0.99, "ωB97M-V": 0.86, "spread": "0.16 eV (17%)"}, "reaction_energy_with_the_by_product_in_the_gas_eV": {"r²SCAN+rVV10": 2.64, "rev-vdW-DF2": 2.44, "optB88-vdW": 2.71, "HSE06-D3(BJ)": 2.67, "ωB97M-V": 2.68, "spread": "0.27 eV (10%)"}, "vibrations": "calculated", "log10_rate_per_molecule_per_second": {"r²SCAN+rVV10": [-11.4, -5.6, -1.7], "rev-vdW-DF2": [-9.0, -3.6, 0.0], "optB88-vdW": [-12.2, -6.2, -2.2], "HSE06-D3(BJ)": [-11.7, -5.9, -1.9], "ωB97M-V": [-11.9, -6.0, -2.0], "spread": [3.2, 2.6, 2.2]}}, "loss_by_H₂O": {"equation": "C₄H₁₂NOSi* + H₂O → C₄H₁₃NOSi + OH*", "note": "In r²SCAN+rVV10 its top is crossed far faster than this, and the rate is set by the escape of what leaves.", "reaction_energy_with_the_by_product_adsorbed_eV": {"r²SCAN+rVV10": -0.1, "rev-vdW-DF2": -0.01, "optB88-vdW": -0.12, "HSE06-D3(BJ)": -0.01, "ωB97M-V": -0.11, "spread": "0.11 eV (110%)"}, "reaction_energy_with_the_by_product_in_the_gas_eV": {"r²SCAN+rVV10": 0.99, "rev-vdW-DF2": 0.94, "optB88-vdW": 1.13, "HSE06-D3(BJ)": 1.14, "ωB97M-V": 1.01, "spread": "0.20 eV (20%)"}, "vibrations": "calculated", "log10_rate_per_molecule_per_second": {"r²SCAN+rVV10": [-3.0, -0.9, 0.6], "rev-vdW-DF2": [-2.5, -0.4, 0.9], "optB88-vdW": [-4.8, -2.3, -0.6], "HSE06-D3(BJ)": [-4.9, -2.4, -0.7], "ωB97M-V": [-3.3, -1.1, 0.4], "spread": [2.4, 2.0, 1.6]}}}}, "precursor_on_a_full_layer": {"Cu(111)": "It wasn't calculated, since this layer isn't shown to stay at any of these temperatures, by any of the methods.", "HfO₂": {"cell": "1.19 nm², with 139 atoms in the slab and its layer, 1×1 k-points and a cutoff of 540 eV", "not_searched": ["The clean face's reaction HfI₄ → HfI₃* + I* wasn't searched here."], "whole_molecule": {"held_by": "no bond or hydrogen bond, going by distances", "shortest_distances_Å": {"its I to the face's O": 3.34}, "height_of_its_Hf_above_the_undisturbed_layer's_highest_heavy_atom_Å": 0.5, "bader_charge_of_the_bound_molecule_e": 0.05, "binding_energy_eV": {"r²SCAN+rVV10": -0.61, "rev-vdW-DF2": -0.51, "optB88-vdW": -0.78, "HSE06-D3(BJ)": -0.98, "ωB97M-V": -0.74, "spread": "0.47 eV (77%)"}, "vibrations": "estimated", "desorption": {"log10_prefactor_per_second_at_250_C": 17.8, "log10_rate_constant_per_second": {"r²SCAN+rVV10": [11.8, 13.0, "at once"], "rev-vdW-DF2": ["at once", "at once", "at once"], "optB88-vdW": [9.8, 11.3, 12.4], "HSE06-D3(BJ)": [7.4, 9.4, 10.8], "ωB97M-V": [10.2, 11.7, 12.7]}}}, "fastest_reaction_by_r²SCAN+rVV10_at_250_C": {"equation": "O–H* + HfI₄ → O–HfI₃* + HI", "doubts": ["Some of these results are doubtful; see the notes after them."], "sort": "exchange of its I with the face's O–H", "lengths_at_its_top_Å": {"O–H, parting": 1.56, "H–I, forming": 1.77, "Hf–O, forming": 2.11}, "reaction_energy_with_the_by_product_in_the_gas_eV": {"r²SCAN+rVV10": -2.38, "rev-vdW-DF2": -1.92, "optB88-vdW": -2.21, "HSE06-D3(BJ)": -2.78, "ωB97M-V": -2.92, "spread": "1.00 eV (42%)"}, "desorption_barrier_of_the_by_product_eV": {"r²SCAN+rVV10": 0.37, "rev-vdW-DF2": 0.38, "optB88-vdW": 0.44, "HSE06-D3(BJ)": 0.49, "ωB97M-V": 0.33, "spread": "0.16 eV (43%)"}, "vibrations": "calculated and estimated", "notes_on_the_results": {"doubts": ["Its saddle wasn't followed down to the reactants and the products.", "Other bonds changed too, or an inhibitor was pushed up, and the energies include that."]}}, "other_reactions": [{"equation": "O–[C₄H₁₂NSi]* + HfI₄ → O–HfI₃* + [C₄H₁₂NSi]I, where the inhibitor's group is in square brackets", "doubts": ["Some of these results are doubtful; see the notes after them."], "r²SCAN+rVV10": {"reaction_energy_with_the_by_product_in_the_gas_eV": -0.03}, "notes_on_the_results": {"doubts": ["Its saddle wasn't followed down to the reactants and the products."]}}]}}, "precursor_on_a_layer_with_one_molecule_missing": {"Cu(111)": "It wasn't calculated, since this layer isn't shown to stay at any of these temperatures, by any of the methods.", "HfO₂": {"cell": "1.19 nm², with 122 atoms in the slab and its layer, 1×1 k-points and a cutoff of 540 eV", "not_searched": ["The clean face's reaction HfI₄ → HfI₃* + I* wasn't searched here."], "whole_molecule": {"held_by": "bonding of its Hf to the face's O", "shortest_distances_Å": {"its Hf to the face's O": 2.18}, "height_of_its_Hf_above_the_undisturbed_layer's_highest_heavy_atom_Å": -1.8, "bader_charge_of_the_bound_molecule_e": 0.0, "binding_energy_eV": {"r²SCAN+rVV10": -1.33, "rev-vdW-DF2": -1.06, "optB88-vdW": -1.38, "HSE06-D3(BJ)": -1.91, "ωB97M-V": -1.57, "spread": "0.85 eV (64%)"}, "vibrations": "estimated", "desorption": {"log10_prefactor_per_second_at_250_C": 18.9, "log10_rate_constant_per_second": {"r²SCAN+rVV10": [2.9, 6.0, 8.0], "rev-vdW-DF2": [6.1, 8.5, 10.2], "optB88-vdW": [2.3, 5.5, 7.6], "HSE06-D3(BJ)": [-4.0, 0.4, 3.3], "ωB97M-V": [0.0, 3.6, 6.0], "spread": [10.1, 8.1, 6.9]}}}, "other_reactions": [{"equation": "O–[C₄H₁₂NSi]* + HfI₄ → O–HfI₃* + [C₄H₁₂NSi]I, where the inhibitor's group is in square brackets", "r²SCAN+rVV10": {"reaction_energy_with_the_by_product_in_the_gas_eV": 0.13}}]}}, "comparison": {"about": "These are calculated steps on ideal slabs, and no forecast of whether or where a film grows, even where the methods agree. A rule that we built on such steps called 22 of 50 published cases of selective deposition rightly (44%), where always saying “no selectivity” gets 25. What follows comes from the same states as the rates above. The precursor's uptake is how often an empty site gains it for at least a second. Where the bound molecule stays that long, every collision is assumed to count, less any that a calculated saddle before that state turns back. Otherwise it's the collisions times the chance of its likeliest reaction that leaves its central atom there. It has a range where a product can fall back or carry that atom off, or where the whole molecule, if it ignored its neighbours, would fill most sites but leaves within a second, as the further step that uses that state up takes a second or no time. Where r²SCAN+rVV10 has a by-product leave within that second, its calculated exit is the further step, and gives no range. By our own criterion the inhibitor stays where a lone molecule takes the layer's form within 100 s at 100 Pa, and then can't return to the gas within a second. A form that loses an H to a metal, or an acidic one to a bare metallic nitride's N or a metal's adsorbed O (whose hop to the metal is assumed), stays instead unless it's over 0.2 eV uphill in free energy, with that H adsorbed or gone as H₂ at 0.1 Pa, and always where we lack the H's energy. The layer is then taken to be complete, unless heat removes one of its molecules, or takes one over the top of a scission on a metal (other than a β hydrogen's), within a second, which may only thin it, and the precursor then has no rate. Nor has it where a form that wouldn't last crosses such a top, or loses one of two fragments other than H, sooner than it returns to the gas. Otherwise, where no form stays the surface is taken to be clean, though a few molecules may still break there, and where only another form does, whose layer wasn't calculated, the precursor has no rate. A layer is full by our own cut-off on what a further molecule gains, and a missing molecule's site is as it was before the inhibitor came. Further bonds, cross-links and reactions of a molecule's leftover ligands are left out, and only a few sorts of loss were searched. A form that has given off a by-product is assumed not to return, though on a hydroxylated oxide it might, by taking a neighbouring OH's proton.", "the_inhibitor's_fate": {"Cu(111)": {"r²SCAN+rVV10": ["has no known fate (its layer's energies and a lone molecule's disagree)", "doesn't stay", "doesn't stay"], "rev-vdW-DF2": ["doesn't stay", "doesn't stay", "doesn't stay"], "optB88-vdW": ["doesn't stay", "doesn't stay", "doesn't stay"]}, "HfO₂": {"r²SCAN+rVV10": ["stays", "stays", "stays"], "rev-vdW-DF2": ["stays", "stays", "stays"], "optB88-vdW": ["stays", "stays", "stays"], "HSE06-D3(BJ)": ["stays", "stays", "stays"], "ωB97M-V": ["stays", "stays", "stays"]}}, "log10_of_the_precursor's_uptake_on_Cu(111)_over_that_on_HfO₂": {"without the inhibitor": {"r²SCAN+rVV10": [0.0, 0.0, 0.0], "rev-vdW-DF2": [0.0, 0.0, -0.9], "optB88-vdW": [0.0, 0.0, -0.8], "spread": [0.0, 0.0, 0.9]}}, "at_250_C": {"the inhibitor": "By r²SCAN+rVV10, on Cu(111) the inhibitor doesn't stay, and on HfO₂ it stays. On HfO₂ H₂O removes a better-held molecule of the layer in about 10^1 s (C₄H₁₂NOSi* + H₂O → C₄H₁₃NOSi + OH*, +1.0 eV). What that leaves can differ from the calculated gap. On HfO₂ one more molecule would still lower the free energy, by about 0.7 eV, so a real layer may be denser, and may block better. On HfO₂ each of its molecules keeps a reactive group on its Si, whose further reactions are left out. The film's own surface is like HfO₂, so in this model further doses of the inhibitor would fare on the film as they do there.", "without the inhibitor": "By r²SCAN+rVV10, on Cu(111) the precursor binds by 2.8 eV and stays, and is assumed to be taken up at every collision, which is an upper limit, as any barrier on its way in is left out. On HfO₂ the precursor binds by 2.9 eV and stays, and is assumed to be taken up at every collision, which is an upper limit, as any barrier on its way in is left out. Its calculated uptake is within tenfold on the two by all 3 methods. It's over 1 s⁻¹ on both by all 3 methods."}}, "run_times": {"about": "Measured hours of all the calculations that this pair draws on, most of which other records share. A card is a GPU.", "programs": ["dft", "dft", "PET-MAD-S 1.6.0", "simple-dftd3 1.7"], "r²SCAN+rVV10": {"core_hours": 893.55, "card_hours": 0.07}, "rev-vdW-DF2": {"core_hours": 68.26}, "optB88-vdW": {"core_hours": 79.08}, "HSE06-D3(BJ)": {"core_hours": 24.49, "card_hours": 0.38}, "ωB97M-V": {"core_hours": 179.5, "card_hours": 0.71}, "searches, and other runs": {"core_hours": 498.4, "card_hours": 0.23}}}